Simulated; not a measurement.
{"formula": "AuZn4", "space_group": "I4/m", "property": "optical response and colour of a metal", "method": {"name": "r²SCAN", "program": "dft", "known_error": "In our tests on 21 metals, its reflectance near 633 nm missed the measured one by 4 percentage points in the median, but by 19 to 28 in copper, TiN and AuAl₂, and in an earlier test by 38 in VN."}, "notes": ["The spectrum is that of independent particles, without local fields or spin–orbit coupling. The free electrons' damping isn't calculated, but taken as 0.1 eV. The transitions between bands are smeared by 0.1 eV, and their lifetimes, which would smooth peaks and dips, are left out.", "A reflectance is a flat surface's at normal incidence, and the colour is that of its mirror reflection in daylight. They and ε are means over polarisations. The film is free-standing and has that mean ε, and the sunlight is AM1.5G. The sphere is far smaller than the wavelength, and a value for a range is a mean over photon energy.", "r²SCAN puts the filled d bands of Au too high, so any transitions from them begin too low, in a true metal by some tenths of an eV.", "The lowest plasmon is taken as the first energy at which ε₁ rises through zero with an ε₂ under 2, or under 5 if that zero is sharp. The strongest peak of energy loss can lie far higher. Over 8 eV ε₁ often grazes zero, so the plasmon can be many eV wide, and another zero could have counted. Its energy hasn't been tested against measurement."], "values": {"unscreened_plasma_energy_of_free_electrons_eV": 8.17, "least_unscreened_plasma_energy_over_polarisations_eV": 8.05, "polarisation_of_plasmon_and_onset": "none, as they are those of the mean ε", "lowest_plasmon_eV": 11.66, "interband_onset_eV": null, "reflectance_percent": {"450 nm": 78, "550 nm": 80, "633 nm": 81, "650 nm": 81}, "permittivity_at_633_nm": {"ε1": -27, "ε2": 20}, "interband_ε2": {"0.5 eV": 63, "0.75 eV": 79, "1 eV": 71, "1.25 eV": 50, "1.5 eV": 35, "2 eV": 19, "3 eV": 7.7, "5 eV": 3.0}, "plasmonic_quality_−ε1/ε2_at_633_nm": 1.3, "colour_CIELAB": {"L*": 92, "a*": 0, "b*": 2, "C*": 2}, "sunlight_absorbed_by_an_opaque_piece_percent": 18, "daylight_through_a_10_nm_film_percent": 17, "width_of_hyperbolic_range_eV": 0.0, "absorption_of_a_small_sphere_in_water_um2_per_um3": {"400 to 700 nm": 10, "700 to 1350 nm": 1.6}, "mean_interband_ε2_from_800_to_2500_nm": 61}, "structure": {"cell": {"a": 6.182, "c": 3.83}, "sites": [["Au", "2a", 0, 0, 0], ["Zn", "8h", 0.1941, 0.4019, 0]], "relaxed_in": "r²SCAN", "starting_structure": "a calculated one from the Alexandria database"}, "ground_state": {"method": "r²SCAN", "program": "dft", "energy_above_hull_meV_per_atom": 41, "magnetic_order": "none"}, "notes_on_the_results": {"notes": ["The free electrons' plasma energy is 8.17 eV (8.1 across c and 8.4 along c). With the transitions between bands, the lowest plasmon lies at 11.66 eV, where the mean ε₁ rises through zero and ε₂, with the free electrons' part, is 1.4.", "Up to 8 eV, the mean ε₂ of the transitions between bands has a local peak of 79 at 0.8 eV. It is already over 1 at 0.3 eV, the lowest energy that is looked at, so no onset is given. A clear window, in which it stays under 1 just above the plasmon, is looked for only where the plasmon lies under 5 eV.", "At 633 nm, depending on the polarisation, it reflects 80% across c and 83% along c, a contrast of 3 points.", "The absorption of a small sphere of it in water has no strong, clear peak between 0.5 and 5 eV, but rises to 151 μm² per μm³ by 5 eV. The sphere's plasmon needs ε₁ near −3.5 and a small ε₂."]}, "run_times": {"this_property": ["r²SCAN single point with independent-particle optics (5 atoms, 864 k-points, 432-point k-mesh for the optics, 59 bands, k·p interpolation between the k-points): 44 s on 4 vCPUs (AMD EPYC)."]}}